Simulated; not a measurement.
{"reaction": "[WOCl(OH)₃(H₂O)]⁻ + e⁻ ⇌ [WCl(OH)₅]²⁻", "what": "Reduction of W(V) with 1 × chloride, at a net charge of −1, to W(IV), with no proton", "ligand": {"name": "chloride", "as_a_neutral_molecule": "HCl", "SMILES_without_its_movable_protons,_and_with_its_donors_numbered": "[Cl-:1]"}, "about": "An equilibrium in water at 25 °C and infinite dilution, of the sort that decides what wet etches, cleans and polishes dissolve and keep in solution. A complex here has one central atom, and is given in its lowest form found, with whatever number of bound waters that has. Ions and ligands are crossed to fill series, so many of these species would really precipitate, polymerise or react further, or form too slowly to be seen, and none of that is considered.", "series": ["Reduction of M(V) with 1 × chloride, at a net charge of −1, to M(IV), with no proton", "Reduction of W(V) with 1 × L, at a net charge of −1, to W(IV), with no proton", "Reduction of W(V) with n × chloride, at a net charge of −1, to W(IV), with no proton", "Reduction of W(V) with 1 × chloride, at a net charge of q, to W(IV), with no proton"], "method": {"solvent": "There are two models of the water, both inside a continuum. The fuller one gives each solute 12 explicit outer waters, beyond any that are bound to its centre. The other has no outer waters. The continuum has no hydrogen bonds, and hydrates small or highly charged ions too weakly, so without outer waters a reaction that neutralises charge is often too favourable by many powers of ten.", "structures": "The learned potential OrbMol-v2, with a cheap continuum and corrections from DFT, searched the number of bound waters, the donors, the protons' places, the shape and the conformation. The lowest forms were then relaxed in B3LYP-D4 by PySCF, in C-PCM water with SMD's radii, with def2-SVP on H to F, def2-TZVP on heavier atoms (less the main groups' f functions), and diffuse functions on N, chalcogens and halogens. They were ranked by their free energy in ωB97M-V, the main method, less 8 kJ/mol for each bound water, which is our estimate of its gain from outer waters. The lowest was given outer waters, as were any close second and any likely form with one or two more bound waters, which may last only among outer ones. The lowest of those was then taken, by that method and the potential's vibrations, or by DFT's own where those were in doubt. It's used in every method. The model with no outer waters uses the form from which that cluster was begun, which needn't be its own lowest. Except under its clusters, a species is described below as it is with no outer waters.", "outer_waters": "The learned potential searched about 250 arrangements of the outer waters on that form, and B3LYP-D4 relaxed the whole of the likeliest cluster in which the solute keeps its protons and ligands. Its vibrations are from one-sided differences of DFT's forces, less the potential's estimate of their anharmonic error. A solute X has the chemical potential of X(H₂O)₁₂, less that of (H₂O)₁₂ at a twelfth of the liquid's concentration. One minimum so stands for the liquid's many arrangements. Bound waters may come off as it relaxes, which leaves more than 12 outer ones, and those further ones are subtracted at water's own chemical potential. The solute's conformation isn't searched again among the waters, so it may keep an inner hydrogen bond that they would really open. A free ligand, or an ion with only water's ligands, usually has the mean of two or three independent searches. Any CCSD(T) value with outer waters is ωB97M-V's, plus what CCSD(T) changes in the reaction without them, in which each proton is for this counted as H₃O⁺ less H₂O. There is none if a species has another form among the waters.", "free_energies": "All methods share the terms for nuclear motion: a rigid rotor with B3LYP-D4's unscaled harmonic vibrations, from differences of its forces, with Grimme's free-rotor entropy for modes under about 100 cm⁻¹. Small imaginary wavenumbers, which waters' nearly free turns often give, count as real. The terms include the spin's multiplicity and the symmetry number, which for a complex and its clusters is that of its donors on the nearest ideal polyhedron, halved if it's chiral and its ligand isn't. A linear complex has the whole molecule's, if that is larger. Other forms, conformers and orbital degeneracy aren't counted. Solutes are at 1 mol/L, and water is the pure liquid.", "stand_ins": "So it searched again, with a closed-shell element standing in for the centre, for the forms and outer waters of [WOCl(OH)₃(H₂O)]⁻, and for the forms and outer waters of [WCl(OH)₅]²⁻. DFT relaxed both results with the real element, and the second was taken if it was clearly lower or a new form.", "energies": "Final energies are single points by PySCF, in the def2-TZVPD basis with density fitting, in SMD's continuum of water at 25 °C, with SMD18's radii for Br and I and at least 2 Å for each metal. Elements past Kr have def2's scalar-relativistic core potentials, and there is no other relativity, no spin–orbit coupling and no counterpoise correction. The second continuum is C-PCM, with 1.2 times the van der Waals radii (1.32 Å for H, and at least 2.4 Å for metals) and no surface tensions. The values in a vacuum are on the same structures. There most ions with two or more negative charges don't bind their last electrons, which only the basis holds in. Open shells are unrestricted. Several fillings of the centre's open shell were tried where its levels lie close.", "water": "With outer waters, a water molecule's chemical potential is the step from (H₂O)₁₂ to (H₂O)₁₃, by the means of about 16 searches of each. Without them, it's that of one molecule in the continuum, at 55.34 mol/L.", "protons": "With outer waters, the proton's chemical potential is calculated, as the step from (H₂O)₁₂ to H⁺(H₂O)₁₂. Without them it isn't calculated: its hydration free energy is −1112.5 kJ/mol, which Tissandier and colleagues derived from measurements (as given by Kelly, Cramer and Truhlar, J. Phys. Chem. B 111, 408).", "electrons": "The electron is at the standard hydrogen electrode, with H₂ gas at 1 bar calculated in the same method.", "properties": "Charges, spins and Wiberg's bond orders are of ωB97M-V's orbitals in SMD, in intrinsic atomic orbitals that are built on the free atoms' Hartree–Fock orbitals. The frontier levels are that calculation's too, where the lowest empty one is often a diffuse state, and the dipole is about the centre of mass.", "tests": "Of 464 species that were searched again with twice the starts, 13 came out over 14 kJ/mol lower with outer waters, which is 2.5 powers of ten in a constant, and 13 as much higher. The largest fall was 25 kJ/mol. Of 925 searches of outer waters on ions that had several, 1 ended over 25 kJ/mol above their middle one, or the lower of two. Such a stray is left out, but wouldn't be noticed in a complex with a ligand, which nearly always has only one. In 189 reactions with no outer waters, ωB97M-V/def2-QZVPPD was 2.9 kJ/mol from the main method on average (4.2% of their free energies' mean size). In 189 reactions with no outer waters, ωB97M-V by Psi4 was 0.9 kJ/mol from the main method on average (1.3% of their free energies' mean size).", "runs": "The runs below include those on rival forms, whose warnings needn't apply to the forms that are used."}, "results": [{"model": "with 12 outer waters", "equation": "[WOCl(OH)₃(H₂O)]⁻ + e⁻ ⇌ [WCl(OH)₅]²⁻", "known_error": "Against 76 potentials that were measured, or follow from measured constants, ωB97M-V's values with 12 outer waters were 0.20 V off on average (34% of their mean size), with a mean error of +0.12. The other methods' average misses were: PBE0-D3(BJ) 0.19, r²SCAN-D4 0.31, CCSD(T) 0.08 (on 12). Between like-charged cases that differ only in the ion or the ligand, the 104 changes were off by 35% of their measured mean size, and 96% of the 83 of 0.2 V or more had the right sign. Within one oxidation state, the 46 changes were off by 14% of their measured mean size, and 100% of the 35 of 0.2 V or more had the right sign. The check of ωB97M-V, whose marks were 0.3 V, 50% and 85%, was passed. For the 4 with this case's charges, the mean error was +0.44. For the 6 with this ligand, the mean error was +0.02, with a standard deviation of 0.19. Too few have this ion to give an error for those.", "scatter": "Independent searches of one solute's outer waters scatter by about 6 kJ/mol, which here is a standard deviation of about 0.08 in the value.", "standard potential against the hydrogen electrode, in V": {"ωB97M-V": -1.37, "PBE0-D3(BJ)": -1.32, "r²SCAN-D4": -1.5}, "agreement": "The 3 methods agree in sign, and span 0.18, or 13% of ωB97M-V's value. They share the structures and the model of the water, whose errors aren't in that spread."}, {"model": "with no outer waters", "equation": "[WOCl(OH)₃(H₂O)]⁻ + e⁻ ⇌ [WCl(OH)₅]²⁻", "known_error": "Against 76 potentials that were measured, or follow from measured constants, ωB97M-V's values with no outer waters were 0.47 V off on average (83% of their mean size), with a mean error of +0.43. The other methods' average misses were: PBE0-D3(BJ) 0.36, r²SCAN-D4 0.27, LC-ωPBE-D3(BJ) 0.44, CCSD(T) 0.29 (on 12). Between like-charged cases that differ only in the ion or the ligand, the 104 changes were off by 29% of their measured mean size, and 99% of the 83 of 0.2 V or more had the right sign. Within one oxidation state, the 46 changes were off by 18% of their measured mean size, and 100% of the 35 of 0.2 V or more had the right sign. The check of ωB97M-V, whose marks were 0.3 V, 50% and 85%, was missed. For the 4 with this case's charges, the mean error was +0.18. For the 6 with this ligand, the mean error was +0.51, with a standard deviation of 0.38. Too few have this ion to give an error for those.", "standard potential against the hydrogen electrode, in V": {"ωB97M-V": -1.39, "PBE0-D3(BJ)": -1.64, "r²SCAN-D4": -1.79, "LC-ωPBE-D3(BJ)": -1.48}, "agreement": "The 4 methods agree in sign, and span 0.40, or 29% of ωB97M-V's value. They share the structures and the model of the water, whose errors aren't in that spread.", "in_another_continuum": {"ωB97M-V in C-PCM": -1.57}}], "free_energy's_parts_kJ_per_mol, with H₂ as the reductant": {"ωB97M-V energy in a vacuum": 1852.4, "ωB97M-V SMD solvation": -582.6, "the protons' cited hydration": -1112.5, "B3LYP-D4 nuclear motion, with spin and symmetry": -23.5, "total with no outer waters": 133.7, "ωB97M-V change to the model with outer waters": -1.4, "total with 12 outer waters": 132.3}, "species": [{"species": "[WOCl(OH)₃(H₂O)]⁻", "spin": "doublet", "spins_tried": ["doublet"], "ωB97M-V_⟨S²⟩": 0.754, "coordination_number": 6, "shape": "distorted octahedral", "opposite_each_other": ["Cl and OH", "H₂O and O", "OH and OH"], "bonds_to_the_centre": [{"donor": "Cl", "B3LYP-D4_lengths_Å": [2.464], "ωB97M-V_bond_orders": [0.54]}, {"donor": "O", "B3LYP-D4_lengths_Å": [1.73], "ωB97M-V_bond_orders": [1.73]}, {"donor": "OH", "B3LYP-D4_lengths_Å": [1.975, 1.998, 1.998], "ωB97M-V_bond_orders": [0.7, 0.66, 0.66]}, {"donor": "H₂O", "B3LYP-D4_lengths_Å": [2.495], "ωB97M-V_bond_orders": [0.15]}], "ωB97M-V_charges_e": {"W": 1.8, "Cl": -0.6, "OH, on average": -0.52, "O": -0.73, "H₂O": 0.09}, "ωB97M-V_spin_on_the_centre": 0.96, "most_positive_proton": {"on": "O", "ωB97M-V_charge_e": 0.422, "B3LYP-D4_bond_length_Å": 0.971}, "ωB97M-V_levels_eV": {"highest filled": -7.505, "lowest empty": 0.738}, "ωB97M-V_dipole_D": 7.55, "ωB97M-V_SMD_solvation_energy_kJ_per_mol": -299.3, "B3LYP-D4_zero_point_energy_kJ_per_mol": 177.4, "symmetry_number": 1, "searched": {"relaxations by the learned potential": 264, "constitutions ranked by DFT": 14, "forms that DFT began to relax": 14}, "other_forms": [{"form": "[WOCl(OH)₃]⁻", "spin": "doublet", "shape": "trigonal bipyramidal", "donors": {"Cl": 1, "OH": 3, "O": 1}, "free_energy_above_it_with_no_outer_waters_kJ_per_mol": {"ωB97M-V": -8.2, "PBE0-D3(BJ)": -14.5, "r²SCAN-D4": -9.6, "LC-ωPBE-D3(BJ)": -10.6}}], "B3LYP-D4_harmonic_wavenumbers_cm⁻¹": "106 123 125 139 160 178 202 217 236 260 264 274 318 333 362 455 518 535 540 587 756 775 798 931 1571 3756 3758 3773 3776 3834", "B3LYP-D4_atoms_Å": "W 0.000 0.000 0.000; Cl -0.412 0.469 2.384; O 1.954 -0.168 0.380; O 0.525 0.289 -1.882; O -0.560 -1.636 0.000; O 0.781 2.365 0.153; O -1.627 1.060 -0.469; H 2.195 -0.146 1.318; H 1.454 0.079 -2.065; H 0.097 2.981 0.463; H 1.523 2.480 0.769; H -2.159 1.351 0.287", "forms_compared_with_outer_waters": {"about": "Each is from its own search, and as DFT left it. Their free energies are by ωB97M-V and the learned potential's vibrations, and are unsure by about 10 kJ/mol. ", "forms": [{"form": "[WOCl(OH)₃(H₂O)]⁻", "spin": "doublet", "shape": "octahedral", "donors": {"Cl": 1, "OH": 3, "O": 1, "H₂O": 1}, "free_energy_kJ_per_mol": 0}, {"form": "[WOCl(OH)₃]⁻", "spin": "doublet", "shape": "trigonal bipyramidal", "donors": {"Cl": 1, "OH": 3, "O": 1}, "free_energy_kJ_per_mol": 2}]}, "its_clusters_with_outer_waters": [{"hydrogen_bonds_given_to_the_outer_waters": 4, "hydrogen_bonds_taken_from_them": 8, "ωB97M-V_charge_on_them_e": -0.21, "B3LYP-D4_bonds_to_the_centre_Å": {"Cl": [2.502], "O": [1.735], "OH": [1.972, 1.987, 2.015], "H₂O": [2.36]}, "ωB97M-V_chemical_potential_less_that_with_no_outer_waters_kJ_per_mol": -0.1}], "the_first_cluster's_B3LYP-D4_atoms_Å": "W 0.000 0.000 0.000; Cl -0.729 -0.072 2.392; O 1.814 -0.640 0.597; O 0.756 0.547 -1.738; O -0.740 -1.519 -0.393; O 1.043 1.970 0.775; O -1.458 1.276 -0.439; H 1.905 -0.805 1.548; H 1.714 0.385 -1.917; H 0.495 2.800 0.883; H 1.498 1.841 1.646; H -2.218 1.417 0.169; O -0.375 4.215 1.081; H -0.820 4.182 0.201; H -1.028 3.874 1.730; O -3.772 2.072 0.952; H -3.295 2.441 1.724; H -3.915 2.838 0.351; O -1.981 -3.501 1.125; H -1.545 -2.808 0.583; H -1.966 -3.143 2.026; O 3.461 0.557 -2.353; H 3.506 1.388 -1.831; H 3.814 -0.146 -1.760; O 2.141 1.462 3.212; H 1.399 0.923 3.537; H 2.164 2.231 3.803; O -0.814 -0.055 -3.902; H -0.238 0.167 -3.131; H -0.556 0.579 -4.587; O 3.062 2.915 -0.899; H 2.393 2.589 -0.250; H 3.688 3.448 -0.388; O -1.379 3.724 -1.444; H -1.408 2.772 -1.137; H -0.586 3.741 -2.026; O -1.972 2.866 2.935; H -1.532 1.991 2.934; H -2.106 3.091 3.868; O -4.025 4.183 -0.894; H -3.089 4.163 -1.201; H -4.133 5.050 -0.474; O 0.955 3.111 -2.819; H 0.779 2.193 -2.507; H 1.733 3.358 -2.283; O 4.032 -1.502 -0.608; H 3.212 -1.211 -0.119; H 4.762 -1.361 0.013"}, {"species": "[WCl(OH)₅]²⁻", "spin": "triplet", "spins_tried": ["triplet", "singlet"], "ωB97M-V_⟨S²⟩": 2.007, "coordination_number": 6, "shape": "octahedral", "opposite_each_other": ["Cl and OH", "OH and OH", "OH and OH"], "bonds_to_the_centre": [{"donor": "Cl", "B3LYP-D4_lengths_Å": [2.514], "ωB97M-V_bond_orders": [0.46]}, {"donor": "OH", "B3LYP-D4_lengths_Å": [2.031, 2.032, 2.036, 2.037, 2.069], "ωB97M-V_bond_orders": [0.63, 0.62, 0.62, 0.62, 0.57]}], "ωB97M-V_charges_e": {"W": 1.63, "Cl": -0.67, "OH, on average": -0.59}, "ωB97M-V_spin_on_the_centre": 1.85, "most_positive_proton": {"on": "O", "ωB97M-V_charge_e": 0.373, "B3LYP-D4_bond_length_Å": 0.969}, "ωB97M-V_levels_eV": {"highest filled": -6.491, "lowest empty": 0.817}, "ωB97M-V_dipole_D": 6.12, "ωB97M-V_SMD_solvation_energy_kJ_per_mol": -881.9, "B3LYP-D4_zero_point_energy_kJ_per_mol": 168.7, "symmetry_number": 4, "searched": {"relaxations by the learned potential": 528, "constitutions ranked by DFT": 21, "forms that DFT began to relax": 27}, "other_forms": [{"form": "[WOCl(OH)₃]²⁻", "spin": "singlet", "shape": "trigonal bipyramidal", "donors": {"Cl": 1, "OH": 3, "O": 1}, "free_energy_above_it_with_no_outer_waters_kJ_per_mol": {"ωB97M-V": 39.4, "PBE0-D3(BJ)": 43.7, "r²SCAN-D4": 56.2, "LC-ωPBE-D3(BJ)": 59.9}}], "B3LYP-D4_harmonic_wavenumbers_cm⁻¹": "73 114 118 154 165 169 182 193 221 244 276 280 286 365 392 452 458 469 477 580 702 721 730 732 759 3774 3774 3776 3779 3786", "B3LYP-D4_atoms_Å": "W 0.000 0.000 0.000; Cl -1.547 -1.637 -1.116; O 0.046 -1.125 1.690; O 1.619 -1.005 -0.718; O -1.592 1.039 0.731; O 1.275 1.323 0.950; O 0.021 1.201 -1.639; H -0.492 -1.930 1.648; H 1.384 -1.779 -1.251; H -2.446 0.661 0.472; H 1.418 2.125 0.426; H -0.533 0.889 -2.370", "its_clusters_with_outer_waters": [{"hydrogen_bonds_given_to_the_outer_waters": 4, "hydrogen_bonds_taken_from_them": 9, "ωB97M-V_charge_on_them_e": -0.65, "B3LYP-D4_bonds_to_the_centre_Å": {"Cl": [2.569], "OH": [1.978, 2.007, 2.015, 2.113, 2.115]}, "ωB97M-V_chemical_potential_less_that_with_no_outer_waters_kJ_per_mol": -8.6}], "the_first_cluster's_B3LYP-D4_atoms_Å": "W 0.000 0.000 0.000; Cl -1.861 -1.237 -1.268; O -0.821 -0.806 1.772; O 1.083 -1.659 -0.368; O -1.268 1.555 0.015; O 1.331 0.914 1.143; O 0.907 0.837 -1.718; H -1.301 -1.626 1.583; H 0.731 -2.503 -0.001; H -1.991 1.474 0.666; H 1.823 1.613 0.661; H 1.479 0.186 -2.155; O 0.999 -4.238 3.200; H 1.927 -4.507 3.268; H 0.994 -3.264 3.418; O -1.472 3.484 -1.811; H -1.442 2.774 -1.108; H -1.161 3.015 -2.615; O 0.139 -4.095 0.608; H 0.535 -4.821 0.103; H 0.479 -4.208 1.532; O 3.185 -0.478 2.544; H 3.489 -1.090 1.837; H 2.533 0.095 2.063; O 0.625 4.954 -0.884; H 0.865 5.610 -1.556; H -0.153 4.466 -1.266; O 0.896 -1.592 3.680; H 1.764 -1.248 3.364; H 0.249 -1.276 2.986; O -0.363 1.781 -3.787; H 0.291 2.222 -4.349; H 0.154 1.448 -2.981; O 1.770 -1.908 -3.015; H 1.504 -1.895 -2.062; H 0.963 -1.630 -3.498; O -0.677 -1.002 -4.219; H -1.130 -1.149 -3.361; H -0.572 -0.025 -4.243; O -2.863 0.817 2.364; H -2.088 0.196 2.237; H -2.596 1.408 3.083; O 2.440 2.806 -0.739; H 1.857 3.598 -0.765; H 1.912 2.105 -1.211; O 3.693 -1.977 0.233; H 2.741 -1.853 -0.031; H 3.806 -2.936 0.303"}], "run_times": ["a search by a learned potential (OrbMol-v2, with a cheap continuum), with single points and forces by B3LYP-D4 in C-PCM water in PySCF, 3 runs (12 to 15 atoms): 182 to 329 s each on 8 vCPUs (AMD EPYC).", "relaxation of the likeliest forms by B3LYP-D4 in C-PCM water, in PySCF, 7 runs (12 to 15 atoms): 231 to 878 s each on 8 vCPUs (AMD EPYC).", "a search by a learned potential (OrbMol-v2, with a cheap continuum and a closed-shell stand-in for the centre), with single points and forces by B3LYP-D4 in C-PCM water in PySCF, 3 runs (12 to 15 atoms): 135 to 270 s each on 8 vCPUs (AMD EPYC).", "a search by a learned potential (OrbMol-v2, with a cheap continuum), with single points by B3LYP-D4 in C-PCM water in PySCF (3 atoms): 18 s on 8 vCPUs (AMD EPYC).", "relaxation of the likeliest forms by B3LYP-D4 in C-PCM water, in PySCF (3 atoms): 17 s on 4 vCPUs (AMD EPYC).", "vibrations by B3LYP-D4 in C-PCM water, in PySCF, 4 runs (2 to 9 atoms): 5 to 309 s each on 4 vCPUs (AMD EPYC).", "def2-TZVPD single points in PySCF, in four functionals in SMD water, and in ωB97M-V also in C-PCM and a vacuum, 17 runs (2 to 12 atoms): 5 to 476 s each on 4 vCPUs (AMD EPYC, Intel Xeon).", "vibrations by B3LYP-D4 in C-PCM water, in PySCF, 3 runs (12 atoms): 150 to 195 s each on 16 vCPUs (AMD EPYC, Intel Xeon).", "a search of outer waters by a learned potential (OrbMol-v2, with a cheap continuum), 3 runs (45 to 48 atoms): 577 to 836 s each on 32 vCPUs (AMD EPYC, Intel Xeon).", "relaxation with outer waters by B3LYP-D4 in C-PCM water, in PySCF, 6 runs (45 to 48 atoms): 652 to 2,819 s each on 16 vCPUs (AMD EPYC, Intel Xeon).", "a search of outer waters by a learned potential (OrbMol-v2, with a cheap continuum), with a closed-shell stand-in for the centre, 3 runs (45 to 48 atoms): 1,026 to 1,116 s each on 32 vCPUs (AMD EPYC).", "def2-TZVPD single points in PySCF, in three functionals in SMD water, 3 runs (45 to 48 atoms): 1,030 to 1,464 s each on 16 vCPUs (AMD EPYC, Intel Xeon).", "vibrations with outer waters by B3LYP-D4 in C-PCM water, in PySCF, 6 runs (48 atoms): 1,347 to 1,989 s each on 32 vCPUs (AMD EPYC, Intel Xeon).", "relaxation by B3LYP-D4 in C-PCM water, in PySCF (2 atoms): 17 s on 4 vCPUs (AMD EPYC)."]}